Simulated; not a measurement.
{"material": "amorphous As₈Sb₈Te₈₄", "family": "selector and phase-change alloys", "design": {"base": "Te", "second": "As", "second_percent": 8, "third": "Sb", "third_percent": 8, "fourth": null, "fourth_percent": 0}, "nominal_atomic_percent": {"As": 8.0, "Sb": 8.0, "Te": 84.0}, "method": "A learned potential (a NEP) made 4 melts of about 100 atoms at 1400 K. The DFT code then cooled them on r²SCAN+rVV10's own forces, from 1200 to 300 K at 14 K/ps under 0.3 GPa, at Γ, with large-core PAW datasets, a cutoff of 300 eV, a smearing of 0.15 eV, steps of 12 fs and a loose convergence of the electrons. It then relaxed the atoms and the volume at 0 K, with its usual datasets. The load was chosen to bring six trial glasses near their measured densities when a learned potential cooled them. So fast a quench leaves more disorder than a real glass has, and the composition may really crystallise or unmix. The DFT code calculated the cells in r²SCAN+rVV10 at Γ, without spin. A cell counts as relaxed if no force is over 0.15 eV/Å. A learned potential proposes how the ions follow a strain or a field, and directions in which it slides are pinned. That can leave one cell's modulus a fifth too high. The moduli are Voigt's averages, an upper bound. Neighbours are counted within 0.4 Å of the sum of their covalent radii but not across four-membered rings, and their means are over the atoms. The mean bond length averages each kind of bond's median. The formation energy is from the elements' crystals, in the same build and at the same cutoff but on their own k-meshes, with no correction. The electrons' responses are plain r²SCAN's. ε∞ and the Born charges are by perturbation theory, on a shifted 2×2×2 mesh. The spectrum is the DFT code's, of independent electrons on a 2×2×2 mesh, with the empty bands raised by HSE06's shift. Tauc's line is fitted where α is 100,000 to 400,000 per cm. The index is at 1550 nm, from that spectrum alone. The index leaves out the defects' absorption, below the Tauc gap or under 0.25 eV in r²SCAN. A nearly gapless cell's index can be a fifth from the others'. In plain r²SCAN the mean gap of the cells is 0.48 eV at Γ, but 0.29 eV on the spectrum's mesh, so a gap at Γ can overstate a cell's band gap.", "check_against_measurements": "None of these values has been checked against measurements.", "density_g_per_cm3": {"mean": 5.647, "standard_error": 0.037, "cells": 4}, "youngs_modulus_gpa": null, "refractive_index": {"mean": 4.768, "standard_error": 0.16, "cells": 4}, "static_dielectric_constant": {"mean": 31.945, "standard_error": 4.355, "cells": 2}, "tauc_gap_ev": {"mean": 0.619, "standard_error": 0.057, "cells": 4}, "mean_coordination": {"mean": 2.34, "standard_error": 0.036, "cells": 4}, "mean_bond_length_angstrom": {"mean": 2.801, "standard_error": 0.007, "cells": 4}, "formation_energy_ev_per_atom": {"mean": 0.096, "standard_error": 0.001, "cells": 4}, "reuss_lower_bound_on_youngs_modulus_gpa": null, "neighbours": {"As": {"As": {"number": 0.25, "median_distance_angstrom": 2.483}, "Sb": {"number": 0.219, "median_distance_angstrom": 2.717}, "Te": {"number": 2.562, "median_distance_angstrom": 2.653}}, "Sb": {"As": {"number": 0.219, "median_distance_angstrom": 2.717}, "Te": {"number": 2.938, "median_distance_angstrom": 2.869}}, "Te": {"As": {"number": 0.244, "median_distance_angstrom": 2.653}, "Sb": {"number": 0.28, "median_distance_angstrom": 2.869}, "Te": {"number": 1.673, "median_distance_angstrom": 2.828}}}, "spectrum": {"note": "Near and below the gap it includes the defect states that so fast a quench leaves. There one cell's transition can dominate, and so coarse a mesh can exaggerate it. Points that those lowest transitions dominate are left out.", "photon_energy_ev": [0.1, 1.1, 1.6, 2.1, 2.6, 3.1, 3.6], "epsilon_2": [0.0, 9.026, 16.748, 20.647, 20.138, 16.747, 12.991]}, "each_cells_hse06_gap_between_levels_at_gamma_ev": [0.41, 0.424, 0.894, 1.017], "hse06_shift_of_the_spectrum_ev": 0.296, "each_cells_refractive_index": [5.096, 4.717, 4.899, 4.352], "notes_on_the_results": {"why_null": "Values of youngs_modulus_gpa and reuss_lower_bound_on_youngs_modulus_gpa that aren't known to be sound are left out.", "remarks": ["Cell 1 gave no response to a field. Its gap in r²SCAN is under 0.25 eV, at Γ or on a 2×2×2 mesh, which is too narrow for a response to a field.", "Cell 2 gave no response to a field. Its gap in r²SCAN is under 0.25 eV, at Γ or on a 2×2×2 mesh, which is too narrow for a response to a field.", "HSE06's highest filled and lowest empty levels at Γ may be a defect's.", "HSE06's shift is how much further apart it puts the six levels on each side of the gap, on average, than r²SCAN does.", "Tauc's line is fitted to the cells' mean r²SCAN spectrum of independent electrons, raised by HSE06's shift, where α is 100,000 to 400,000 cm⁻¹.", "The cells that have a spectrum have a mean density of 5.647 g/cm³.", "These cells' mean spectrum absorbs at the index's wavelength (α is about 40,000 cm⁻¹), so that figure is the real part."]}, "run_times": ["melt and quench on a learned NEP in LAMMPS, and an anneal on PET-MAD-S 1.6, of which only 4 hot melts are used here, 6 runs (100 atoms): 875 to 1,224 s each on 4 vCPUs (AMD EPYC).", "r²SCAN+rVV10 dynamics in the DFT code, for one of a quench's four stages, 16 runs (100 atoms): 156 to 263 s each on one H100.", "r²SCAN+rVV10 relaxation, 4 runs (100 atoms): 160 to 295 s each on 8 vCPUs (Intel Xeon).", "r²SCAN optical spectrum and HSE06 levels in the DFT code, 4 runs (100 atoms): 235 to 367 s each on 16 vCPUs (Intel Xeon).", "r²SCAN+rVV10 elastic constants in the DFT code, with the ions' moves proposed by the learned potential PET-MAD-S 1.6, 4 runs (100 atoms): 219 to 352 s each on 16 vCPUs (AMD EPYC).", "r²SCAN response to a field in the DFT code, 2 runs (100 atoms): 28 to 38 s each on one H100.", "r²SCAN+rVV10 force constants in the DFT code, along moves proposed by the learned potential PET-MAD-S 1.6, 2 runs (100 atoms): 185 to 186 s each on 16 vCPUs (AMD EPYC, Intel Xeon)."]}